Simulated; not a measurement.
{"formula": "NiS", "space_group": "R3m", "property": "optical response and colour of a metal", "method": {"name": "r²SCAN", "program": "dft", "known_error": "In our tests on 21 metals, its reflectance near 633 nm missed the measured one by 4 percentage points in the median, but by 19 to 28 in copper, TiN and AuAl₂, and in an earlier test by 38 in VN."}, "notes": ["The spectrum is that of independent particles, without local fields or spin–orbit coupling. The free electrons' damping isn't calculated, but taken as 0.1 eV. The transitions between bands are smeared by 0.1 eV, and their lifetimes, which would smooth peaks and dips, are left out.", "A reflectance is a flat surface's at normal incidence, and the colour is that of its mirror reflection in daylight. They and ε are means over polarisations. The film is free-standing and has that mean ε, and the sunlight is AM1.5G. The sphere is far smaller than the wavelength, and a value for a range is a mean over photon energy.", "The lowest plasmon is taken as the first energy at which ε₁ rises through zero with an ε₂ under 2, or under 5 if that zero is sharp. The strongest peak of energy loss can lie far higher.", "The remaining notes are on the crystal's structure and ground state.", "A real form can lie above another if it is made at high pressure or temperature. DFT can also misrank two forms, as r²SCAN puts rutile above anatase, and hcp Co above bcc.", "Without a U, r²SCAN can turn an insulating sulfide or selenide with moments into a metal, as r²SCAN did GaV₄S₈ in our tests, though most such metals had no gap in HSE06 either."], "caution": "Some of these results are doubtful; see the notes after them.", "structure": {"cell": {"a": 9.562, "c": 3.153}, "sites": [["Ni", "9b", 0.0874, 0.9126, 0], ["S", "9b", 0.2213, 0.7787, 0.1419]], "relaxed_in": "r²SCAN", "starting_structure": "a measured one from the Crystallography Open Database"}, "values": {"unscreened_plasma_energy_of_free_electrons_eV": 3.02, "least_unscreened_plasma_energy_over_polarisations_eV": 1.34, "polarisation_of_plasmon_and_onset": "along c", "lowest_plasmon_eV": 3.58, "interband_onset_eV": null, "width_of_clear_window_above_plasmon_eV": 0.0, "reflectance_percent": {"450 nm": 52, "550 nm": 54, "633 nm": 58, "650 nm": 59}, "permittivity_at_633_nm": {"ε1": -2.7, "ε2": 20}, "interband_ε2": {"0.5 eV": 19, "0.75 eV": 41, "1 eV": 31, "1.25 eV": 26, "1.5 eV": 25, "2 eV": 19, "3 eV": 8.2, "5 eV": 6.1}, "plasmonic_quality_−ε1/ε2_at_633_nm": 0.14, "colour_CIELAB": {"L*": 79, "a*": 0, "b*": 3, "C*": 3}, "sunlight_absorbed_by_an_opaque_piece_percent": 43, "daylight_through_a_10_nm_film_percent": 27, "width_of_hyperbolic_range_eV": 0.11, "absorption_of_a_small_sphere_in_water_um2_per_um3": {"400 to 700 nm": 22, "700 to 1350 nm": 4.3}, "mean_interband_ε2_from_800_to_2500_nm": 31}, "ground_state": {"method": "r²SCAN", "program": "dft", "energy_above_hull_meV_per_atom": 32, "magnetic_order": "antiferromagnetic"}, "notes_on_the_results": {"notes": ["The free electrons' plasma energy is 3.02 eV (1.3 across c and 4.9 along c). The plasmon is given for light polarised along c, where the crystal conducts best. That polarisation's ε₁ first rises through zero at 0.58 eV, but with an ε₂ of 61 that is too damped to count as a plasmon. The lowest zero that is sharp, or has little loss, is the plasmon at 3.58 eV. By axis, the lowest plasmons are: none under 8 eV (a zero at 0.17 eV is too damped) across c and 3.58 eV (a zero at 0.58 eV is too damped) along c.", "Up to 8 eV, the mean ε₂ of the transitions between bands has local peaks of 41 at 0.8 eV and 7.2 at 5.4 eV. For light polarised along c, the ε₂ of the transitions between bands is already over 1 at 0.3 eV, the lowest energy that is looked at, so no onset is given. It is over 1 at the plasmon, so no clear window, in which it would stay under 1, opens there.", "At 633 nm, depending on the polarisation, it reflects 56% across c and 62% along c, a contrast of 5 points by the unrounded values.", "Between 0.5 and 5 eV, a small sphere of it in water absorbs with its most prominent peak at 3.48 eV, where its cross-section for each volume is 63 μm² per μm³ and ε is −0.98 + 2.6i for the polarisation that absorbs most. The sphere's plasmon needs ε₁ near −3.5 and a small ε₂.", "From 0.35 eV to 0.46 eV the crystal is hyperbolic: ε₁ is negative for one polarisation and positive for another, and in both larger in size than ε₂. The loss matters least at 0.40 eV, where ε is 23 + 14i across c and −85 + 54i along c. Its lower end is set by the positive ε₁, where ε is 17 + 19i across c. Its upper end is set by the negative ε₁, where ε is −40 + 44i along c.", "These are the figures of the magnetic order that is given, and can change much with that order. The plasma energy and colour can be far off if the moments are false. Its free electrons move almost only along one direction. Such a metal often opens a gap by a Peierls distortion, which needs a larger cell or less symmetry than the relaxation allows.", "The remaining notes are on the crystal's structure and ground state.", "The crystal lies 32 meV per atom above another structure of this formula, a measured one (COD 9009240) in space group P6_3/mmc.", "DFT often gives a metal weak moments that the real one lacks, so this one's may not be real."]}, "run_times": {"this_property": ["r²SCAN single point with independent-particle optics (12 atoms, 640 k-points, 82 empty bands, spin-polarised): 22 min on 16 vCPUs (AMD EPYC)."]}}